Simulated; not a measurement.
{"formula": "MnRhSi", "space_group": "P-62m", "property": "relaxed structure and formation energy", "method": {"name": "r²SCAN", "program": "dft", "known_error": "On magnetic metals in our tests, it missed measured formation enthalpies by 0.08 eV per atom and volumes by 2% on average. Its competing phases and elements may have used any of our builds. Put on one zero, their energies agreed within 0.13 meV per atom in nine of ten, but about one magnetic run in fifty ended in another state."}, "notes": ["A learned potential took the relaxation's first steps, and DFT finished it. No distortion of lower symmetry was looked for, except any that an order of spins or orbitals brings, so the crystal may be unstable against one.", "The hull is built from a list of measured and predicted phases of these elements, in the same method. Most of those were relaxed by a learned potential and then loosely by DFT, which in a few left the potential's cell as it was.", "In our tests the cohesive energies of 22 transition metals missed by 0.4 eV per atom on average, and a compound carries its elements' errors in proportion.", "The states at the Fermi level are averaged over about 0.1 eV.", "A label such as Si1 counts that element's sites, in the structure's order.", "The formation energy is relative to antiferromagnetic δ-Mn (lower in r²SCAN than its usual form), fcc Rh and diamond Si.", "r²SCAN can give a metal moments that are too large, or that the real one lacks, and can choose the wrong order.", "r²SCAN's large moments on Mn made several metals' volumes over 5% too large in our tests."], "caution": "Some of these results are doubtful; see the notes after them.", "structure": {"cell": {"a": 6.363, "c": 3.545}, "sites": [["Mn", "3f", 0.4071, 0, 0], ["Rh", "3g", 0.7424, 0, 0.5], ["Si", "1a", 0, 0, 0], ["Si", "2d", "1/3", "2/3", 0.5]], "relaxed_in": "r²SCAN", "before_relaxation": {"source": "a calculated one from the Open Quantum Materials Database", "space_group": "P-62m", "cell": {"a": 6.369, "c": 3.541}, "sites": [["Mn", "3f", 0.4081, 0, 0], ["Rh", "3g", 0.7406, 0, 0.5], ["Si", "1a", 0, 0, 0], ["Si", "2d", "1/3", "2/3", 0.5]]}}, "values": {"formation_energy_eV_per_atom": -0.72, "energy_above_hull_meV_per_atom": 0, "cohesive_energy_eV_per_atom": 5.17, "band_gap_eV": 0.0, "states_at_fermi_level_per_eV_per_atom": 0.25, "unenhanced_sommerfeld_coefficient_mJ_per_K2_per_mol_of_atoms": 0.59, "density_g_per_cm3": 7.45, "volume_Å3_per_atom": 13.81, "magnetic_order": "ferromagnetic", "kind_of_order_is_decided_in_this_method": true, "net_moment_μB_per_formula_unit": 3.98, "dimensions_of_bonding": 3, "is_polar": false, "nearest_neighbours_Å": {"Rh–Si": 2.4, "Mn–Si": 2.59}, "neighbours": {"Mn": "5 Si (1 at 2.59 and 4 at 2.62 Å) and 6 Rh (2 at 2.77 and 4 at 2.88 Å)", "Rh": "4 Si (2 at 2.40 and 2 at 2.41 Å), 6 Mn (2 at 2.77 and 4 at 2.88 Å) and 2 Rh at 2.84 Å", "Si1": "6 Rh at 2.41 Å and 3 Mn at 2.59 Å", "Si2": "3 Rh at 2.40 Å and 6 Mn at 2.62 Å"}, "shortest_distances_of_other_pairs_Å": {"Mn–Mn": 3.34, "Si–Si": 3.54}, "lowest_mixture_of_other_formulas": [{"formula": "Rh2MnSi", "space_group": "Fm-3m", "share_of_atoms": 0.5, "formation_energy_eV_per_atom": -0.743, "structure_is_from": "the Materials Project"}, {"formula": "Mn5Si3", "space_group": "P6_3/mcm", "share_of_atoms": 0.333, "formation_energy_eV_per_atom": -0.378, "structure_is_from": "the Materials Project"}, {"formula": "RhSi", "space_group": "Pnma", "share_of_atoms": 0.167, "formation_energy_eV_per_atom": -0.846, "structure_is_from": "the Materials Project"}], "energy_above_that_mixture_meV_per_atom": -81}, "notes_on_the_results": {"notes": ["Another structure of this formula, one from the Materials Project in space group Pnma, lies 4 meV per atom below the crystal, which counts as a tie, and has nearly the same volume.", "The relaxed crystal is itself among the listed phases, one built by analogy with a form of MnRhGe.", "Its electrons could fill whole bands, but these overlap the next by at least 1.59 eV."]}, "run_times": {"relaxation_and_ground_state": ["The learned potential PET-OMat, first guess at the structure, which DFT may not use (9 atoms): 10 s on 4 vCPUs (AMD EPYC).", "r²SCAN single point, 6 runs (spin-polarised): from 11 s (9 atoms, 112 k-points) to 36 s (9 atoms, 896 k-points) on 4 vCPUs (AMD EPYC), summing to 2.6 min.", "r²SCAN single point, 8 runs (spin-polarised): from 13 s (18 atoms, 180 k-points, light settings) to 52 s (18 atoms, 336 k-points) on 16 vCPUs (AMD EPYC), summing to 2.8 min.", "r²SCAN relaxation, 4 runs (spin-polarised): from 15 s (9 atoms, 396 k-points, 6 steps) to 29 s (18 atoms, 144 k-points, 5 steps) on 16 vCPUs, summing to 84 s.", "r²SCAN single point with band energies (9 atoms, 896 k-points, bands at 184 k-points, spin-polarised): 26 s on 16 vCPUs (AMD EPYC).", "Together these used 84 vCPU-minutes."]}}